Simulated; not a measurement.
{"formula": "Li3Al2", "space_group": "R-3m", "property": "an error bar on a formation energy", "method": {"name": "BEEF-vdW's ensemble, starting from the crystal as relaxed in r²SCAN", "program": "VASP 6.6.1", "settings": {"compare": "elements"}, "run_in": "BEEF-vdW", "as_run": ["Energies in BEEF-vdW, by VASP. Each spread is one standard deviation over its ensemble of functionals, with the structures and densities held.", "The crystal was relaxed again in BEEF-vdW, and its volume fell by 1.6%."], "by_quantity": ["formation energy: BEEF-vdW, with its ensemble's spread"], "in_general": "The crystal, its elements and competing phases are relaxed in BEEF-vdW, which has an ensemble of variants (Wellendorff et al., 2012). All variants are GGAs with the same dispersion, so their spread misses shared errors. Of our 124 nonmagnetic compounds, 65% had a measured enthalpy within one spread. BEEF-vdW's formation enthalpies averaged 0.18 eV per atom too shallow for insulators, 0.12 for carbides, nitrides and borides, and about right for intermetallics. VASP gives the energies, their parts, forces and stresses, and ASE makes the ensemble's members from the parts. Our own scripts step the structures to their minima, take differences between phases, and work out the members' spread and shares."}, "notes": ["Energies in BEEF-vdW, by VASP. Each spread is one standard deviation over its ensemble of functionals, with the structures and densities held.", "It wasn't set against any competing phase."], "structure": {"cell": {"a": 4.45, "c": 14.153}, "sites": [["Li", "3a", 0, 0, 0], ["Li", "6c", 0, 0, 0.4032], ["Al", "6c", 0, 0, 0.1961]], "relaxed_in": "r²SCAN", "starting_structure": "a calculated one from the Materials Project"}, "values": {"formation_energy_in_BEEF-vdW_in_eV_per_atom": -0.18, "spread_of_the_formation_energy_over_BEEF-vdW's_ensemble_in_eV_per_atom": 0.112}, "notes_on_the_results": {"notes": ["The crystal was relaxed again in BEEF-vdW, and its volume fell by 1.6%.", "Formation energy: −0.180 eV per atom, with a spread of 0.112, from bcc Li (space group Im-3m) and fcc Al (space group Fm-3m)."], "on_the_method": {"uncertainty_of_the_calculation": {"formation energy": "0.11 eV per atom"}}}, "run_times": {"this_calculation": ["VASP, BEEF-vdW single point, 2 runs (5 atoms): 9 s (4×4×4 k-mesh, light settings) and 22 s (675 k-points) on 16 vCPUs (AMD EPYC).", "The learned potential PET-OMat, finite-difference Hessian to precondition DFT's relaxation, 2 runs (5 atoms): 8 to 11 s each on 4 vCPUs (AMD EPYC).", "VASP, BEEF-vdW relaxation, 2 runs (5 atoms, 3 steps): 33 s (245 k-points) and 58 s (675 k-points) on 16 vCPUs (AMD EPYC).", "VASP, BEEF-vdW single point with its error ensemble, 3 runs: from 11 s (1 atom, 18×18×18 k-mesh) to 31 s (5 atoms, 675 k-points) on 16 vCPUs (AMD EPYC), summing to 58 s.", "Together these used 49 vCPU-minutes."]}}